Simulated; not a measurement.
{"subject": "SiGe with N on 6.25% of the Si sites (1.5×10²¹ cm⁻³)", "series": ["Dopants on 6.25% of the Si sites of SiGe (1.5×10²¹ cm⁻³)", "N on Si in SiGe"], "host": {"name": "SiGe", "space_group": "F-43m", "conventional_vectors_ang": {"a": [5.547, 0.0, 0.0], "b": [0.0, 5.547, 0.0], "c": [0.0, 0.0, 5.547]}, "about": "Its lattice was relaxed beforehand in our DFT code, with r²SCAN. It's an ordered model of an alloy whose real crystals are usually disordered.", "conduction_edge_at": "0.83 of the way from Γ to X", "valence_edge_at": "Γ"}, "cell": {"about": "One neutral dopant in a periodic cell with the undoped lattice, so the dopants form an ordered array, all of them substitutional, with no pairs, clusters or compensating defects. It doesn't show whether so much can be dissolved, or how much of it would be active in a real sample. In particular, one neutral dopant can't form a negative DX centre by taking another's electron.", "formula": "Ge16Si15N", "nearest_dopants_apart_ang": 9.6, "vectors_ang": [[-5.547, 5.547, 5.547], [5.547, -5.547, 5.547], [5.547, 5.547, -5.547]]}, "structure": {"method": "r²SCAN in VASP 6.6.1 (our patched build), on a k-mesh of 3×3×3, through Γ, with our own optimiser. PBEsol first relaxed 6 starts with no symmetry in a cell of 64 atoms: the dopant on its site, with its neighbours moved out or in, with a bond broken in either of two ways, and shaken. r²SCAN then relaxed the lowest few there, each with the symmetry that it nearly had, and the best once more with no symmetry and a bond stretched. The lowest, and up to three others that might be lower at this concentration, were then relaxed in this cell. A form with less symmetry is taken only if it's lower by about 0.03 eV. In r²SCAN, a dopant whose valence differs from the replaced atom's began with a moment, and unless one is given lost it, or was lower without it. A hybrid's own relaxation, which wasn't run, might trap a carrier that this leaves free.", "site": "Si site, beside 4 Ge", "point_group": "-43m", "keeps_the_site's_symmetry": true, "dopant's_move_ang": 0.0, "bonds_ang": ["Ge 2.139", "Ge 2.139", "Ge 2.139", "Ge 2.139"], "the_replaced_atom's_bonds_ang": ["Ge 2.402", "Ge 2.402", "Ge 2.402", "Ge 2.402"], "atoms_near_the_dopant_ang": ["N 0.000 0.000 0.000", "Ge -1.235 1.235 1.235", "Ge -1.235 -1.235 -1.235", "Ge 1.235 1.235 -1.235", "Ge 1.235 -1.235 1.235", "Si -0.017 -2.722 2.722", "Si -0.017 2.722 -2.722", "Si -2.722 -0.017 2.722", "Si 2.722 2.722 0.017", "Si 2.722 0.017 2.722", "Si -2.722 2.722 -0.017", "Si 0.017 2.722 2.722", "Si 0.017 -2.722 -2.722", "Si 2.722 -0.017 -2.722", "Si 2.722 -2.722 -0.017", "Si -2.722 0.017 -2.722", "Si -2.722 -2.722 0.017"]}, "lattice_strain": {"method": "r²SCAN in VASP 6.6.1 (our patched build): the doped cell's stress, less the undoped cell's and corrected for the plane waves' cutoff and the forces left on its atoms, over the host's stiffness. This is the strain that would free the cell, to first order, averaged over the dopant's orientations. It includes the free carriers' own effect. The bands below are at the undoped lattice, and the gap's further change is the undoped host's under this strain, in r²SCAN.", "known_error": "Against measured lattices, for 17 dopants in Si, Ge, diamond, GaAs, GaSb and two oxides, the median error in the strain over the dopants' density was 0.25 Å³, or 9%, with every sign right, which passed our check. In those oxides, Nb's in SrTiO₃ was 1% too large, and Sn's in In₂O₃ 37% too small. It has no layered host.", "mean_linear_strain_percent": -0.935, "linear_strain_over_the_dopants'_density_ang3": -6.39, "gap's_further_change_eV": -0.043}, "bands": {"method": "Each method is a self-consistent run in VASP 6.6.1 (our patched build) on the structure above, with a Gaussian smearing of 0.08 eV and no spin–orbit coupling. Our own script unfolds its orbitals by projecting them on the host's Bloch states. A doped cell's band edge is where most of the weight of the host's edge state has gone, so the dopant's own states may lie in the gap beyond it. Where the dopant splits degenerate states, an edge or valley is the mean of those that fold onto one k-point of the cell. Changes are from the same cell with no dopant, and an edge's own shift is against the mean potential at the cores of the host's atoms beyond the dopant's neighbours. A share on an atom is that of the weight within all the atoms' spheres. Carriers count as free where over half of their orbital (or 35%, if that gives a whole number of them) lies on the host's few states nearest the edge, or nearly all on its nearest dozen, and the edge itself holds some. Two filled orbitals that share one such state evenly count as one. The plane waves reach 430 eV, with the PAW files Ge_GW, N_GW and Si_GW. Levels are from the doped cell's valence edge, and their ranges are over the k-points that were run. The dopant's own are the states with over a quarter of their weight on it, within the energies that were looked at. For these levels, an edge that isn't well defined is taken as the undoped cell's, aligned by the potential at the cores, or, in a cell with no free carriers or partly filled band, as its lowest empty level, if that is higher.", "known_error": "Which of a dopant's carriers are bound, and its own levels, weren't checked against measurements, and one dopant in a cell can't be a mixture of charge states. Mo on 6.25% of In₂O₃'s In sites has no free electrons here in HSE06, though measured Mo-doped films have 2 to 5×10²⁰ cm⁻³. In our tests on F in ZnO and Al in Si, a cutoff of 620 eV with finer grids moved the meta-GGAs' change of gap, Fermi level and mass by at most 1%. For Al in 54 atoms of Si, a finer k-mesh moved HSE06's by 3%, 1% and under 1%. The array's shape matters. For 147 dopants in two shapes of cell, scaled to one concentration, r²SCAN's change of gap differed by a median of 0.012 eV (28% of it), and for one in ten by over 0.04 eV, or more than its own size.", "HSE06, a screened hybrid": {"k_mesh": "2×2×2, shifted off Γ", "spin": "It was started with a moment, and the array's moments are all parallel. An edge's level is the two spins' mean.", "outcome": "The dopant mixes so strongly with the host's conduction band that its electrons are neither clearly free nor clearly bound, so they are given no number, Fermi level or mass.", "moment_bohr_magnetons": {"in_the_dopant's_sphere": 0.02, "in_its_neighbours'": 0.09}, "undoped_gap_eV": 1.091, "conduction_edge": {"note": "It isn't well defined, since the dopant spreads its weight over levels that lie well apart.", "split_in_the_minority_spin_between": [{"shift_eV": -0.339, "weight_percent": 28}, {"shift_eV": 0.178, "weight_percent": 68}]}, "valence_edge": {"shift_eV": -0.103, "weight_kept_percent": 88, "on_the_dopant_percent": 3.3, "minority_spin_over_majority_eV": 0.012}, "next_valleys": [{"band": "conduction", "at": "L", "from_the_edge_when_undoped_eV": 0.426, "change_eV": null}], "conduction_band_at_the_level_that_one_electron_for_each_dopant_would_reach": {"slope_over_the_undoped_band's": 0.87, "at_each_pair_of_k_points": [0.93, 0.99, 0.83, 0.78], "with_only_the_seven_nearest_put_down_to_the_array": 0.8, "with_the_array's_own_slowing": 0.65, "weight_kept_percent": 68, "on_the_dopant_percent": 7.3, "mostly_in_its_shell": "p", "on_the_replaced_atom_when_undoped_percent": 3.0}, "impurity_bands_in_the_gap": [{"spin": "majority", "range_at_its_few_k_points_eV": [0.11, 0.89], "on_the_dopant_percent": 13, "on_its_neighbours_percent": 38, "can_hold_electrons": 1}, {"spin": "minority", "range_at_its_few_k_points_eV": [0.29, 1.07], "on_the_dopant_percent": 12, "on_its_neighbours_percent": 35, "can_hold_electrons": 1}], "energies_looked_at_eV": [-1.1, 3.2], "notes": ["Its k-mesh is too coarse to give a wide band's mean level or filling, and may part one such band into several entries."]}, "r²SCAN, a meta-GGA": {"k_mesh": "6×6×6, shifted off Γ", "spin": "It was started with a moment, and lost it.", "outcome": "It gives no free carriers to the host's bands. The Fermi level lies in a partly filled band of the dopant's own making.", "undoped_gap_eV": 0.774, "conduction_edge": {"note": "It isn't well defined, since the dopant spreads its weight over levels that lie well apart.", "split_between": [{"shift_eV": -0.376, "weight_percent": 25}, {"shift_eV": 0.147, "weight_percent": 69}]}, "valence_edge": {"shift_eV": -0.107, "weight_kept_percent": 88, "on_the_dopant_percent": 3.7}, "next_valleys": [{"band": "conduction", "at": "L", "from_the_edge_when_undoped_eV": 0.421, "change_eV": null}], "conduction_band_at_the_level_that_one_electron_for_each_dopant_would_reach": {"slope_over_the_undoped_band's": 0.86, "at_each_pair_of_k_points": [0.93, 1.0, 0.82, 0.77], "with_only_the_seven_nearest_put_down_to_the_array": 0.79, "with_the_array's_own_slowing": 0.63, "weight_kept_percent": 66, "on_the_dopant_percent": 8.6, "mostly_in_its_shell": "p", "on_the_replaced_atom_when_undoped_percent": 3.0}, "impurity_bands_in_the_gap": [{"mean_eV": 0.52, "range_eV": [-0.05, 0.71], "filled_percent": 50, "on_the_dopant_percent": 13, "on_its_neighbours_percent": 38, "can_hold_electrons": 2}], "energies_looked_at_eV": [-1.1, 2.8], "notes": ["It may also have a state with a moment, as another method does. Their energies weren't compared."]}, "TASK, a meta-GGA made for band gaps": {"k_mesh": "6×6×6, shifted off Γ", "spin": "It was started with a moment, and lost it.", "outcome": "It gives no free carriers to the host's bands. The Fermi level lies in a partly filled band of the dopant's own making.", "undoped_gap_eV": 1.106, "conduction_edge": {"note": "It isn't well defined, since the dopant spreads its weight over levels that lie well apart.", "split_between": [{"shift_eV": -0.508, "weight_percent": 19}, {"shift_eV": 0.118, "weight_percent": 73}]}, "valence_edge": {"shift_eV": -0.115, "weight_kept_percent": 88, "on_the_dopant_percent": 3.8}, "next_valleys": [{"band": "conduction", "at": "L", "from_the_edge_when_undoped_eV": 0.541, "change_eV": null}], "conduction_band_at_the_level_that_one_electron_for_each_dopant_would_reach": {"slope_over_the_undoped_band's": 0.85, "at_each_pair_of_k_points": [0.94, 1.0, 0.79, 0.74], "with_only_the_seven_nearest_put_down_to_the_array": 0.76, "with_the_array's_own_slowing": 0.62, "weight_kept_percent": 62, "on_the_dopant_percent": 10.0, "mostly_in_its_shell": "p", "on_the_replaced_atom_when_undoped_percent": 3.0}, "impurity_bands_in_the_gap": [{"mean_eV": 0.72, "range_eV": [0.18, 0.91], "filled_percent": 50, "on_the_dopant_percent": 14, "on_its_neighbours_percent": 39, "can_hold_electrons": 2}], "energies_looked_at_eV": [-1.2, 3.1], "notes": ["It may also have a state with a moment, as another method does. Their energies weren't compared."]}, "LAK, a meta-GGA made for gaps and bonding": {"k_mesh": "6×6×6, shifted off Γ", "spin": "It was started with a moment, and the array's moments are all parallel. An edge's level is the two spins' mean.", "outcome": "It gives no free carriers to the host's bands. The Fermi level lies in a partly filled band of the dopant's own making.", "moment_bohr_magnetons": {"in_the_dopant's_sphere": 0.01, "in_its_neighbours'": 0.11}, "undoped_gap_eV": 1.112, "conduction_edge": {"note": "It isn't well defined, since the dopant spreads its weight over levels that lie well apart.", "split_in_the_minority_spin_between": [{"shift_eV": -0.413, "weight_percent": 21}, {"shift_eV": 0.141, "weight_percent": 73}]}, "valence_edge": {"shift_eV": -0.102, "weight_kept_percent": 88, "on_the_dopant_percent": 3.4, "minority_spin_over_majority_eV": 0.009}, "next_valleys": [{"band": "conduction", "at": "L", "from_the_edge_when_undoped_eV": 0.451, "change_eV": null}], "conduction_band_at_the_level_that_one_electron_for_each_dopant_would_reach": {"slope_over_the_undoped_band's": 0.86, "at_each_pair_of_k_points": [0.94, 0.99, 0.81, 0.76], "with_only_the_seven_nearest_put_down_to_the_array": 0.78, "with_the_array's_own_slowing": 0.64, "weight_kept_percent": 66, "on_the_dopant_percent": 9.0, "mostly_in_its_shell": "p", "on_the_replaced_atom_when_undoped_percent": 3.0}, "impurity_bands_in_the_gap": [{"spin": "majority", "mean_eV": 0.69, "range_eV": [0.18, 0.86], "filled_percent": 68, "on_the_dopant_percent": 14, "on_its_neighbours_percent": 40, "can_hold_electrons": 1}, {"spin": "minority", "mean_eV": 0.82, "range_eV": [0.3, 1.0], "filled_percent": 32, "on_the_dopant_percent": 13, "on_its_neighbours_percent": 39, "can_hold_electrons": 1}], "energies_looked_at_eV": [-1.1, 3.1]}}, "run_times": ["PBEsol relaxation of a doped cell in VASP, 6 runs (64 atoms): 176 to 646 s each on 8 vCPUs (AMD EPYC, Intel Xeon).", "r²SCAN relaxation of a doped cell in VASP (64 atoms): 623 s on 16 vCPUs (AMD EPYC).", "r²SCAN relaxation of a doped cell in VASP, 2 runs (64 atoms): 657 to 2,991 s each on 32 vCPUs (AMD EPYC).", "r²SCAN relaxation of a doped cell in VASP, 2 runs (32 atoms): 233 to 372 s each on 8 vCPUs (AMD EPYC).", "r²SCAN bands of the doped cell in VASP, 2 runs (32 atoms): 437 to 813 s each on 16 vCPUs (AMD EPYC).", "r²SCAN stress of the doped cell in VASP (32 atoms): 964 s on 16 vCPUs (AMD EPYC).", "r²SCAN stress of the undoped cell in VASP (32 atoms): 654 s on 8 vCPUs (AMD EPYC).", "r²SCAN bands of the undoped cell in VASP (32 atoms): 226 s on 16 vCPUs (Intel Xeon).", "TASK bands of the doped cell in VASP (32 atoms): 610 s on 16 vCPUs (Intel Xeon).", "TASK bands of the undoped cell in VASP (32 atoms): 378 s on 16 vCPUs (Intel Xeon).", "LAK bands of the doped cell in VASP (32 atoms): 820 s on 16 vCPUs (AMD EPYC).", "LAK bands of the undoped cell in VASP (32 atoms): 258 s on 16 vCPUs (AMD EPYC).", "HSE06 bands of the doped cell in VASP (32 atoms): 977 s on 32 vCPUs (AMD EPYC).", "HSE06 bands of the undoped cell in VASP (32 atoms): 1,478 s on 16 vCPUs (Intel Xeon).", "HSE06 bands of the undoped cell with carriers in a uniform background in VASP (32 atoms): 415 s on 32 vCPUs (AMD EPYC)."]}